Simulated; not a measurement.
{"formula": "Rb2K3IrO6", "space_group": "C2/m", "property": "relaxed structure and formation energy", "method": {"name": "r²SCAN", "program": "Our DFT code, and our DFT code for spin–orbit coupling, in r²SCAN's locally collinear form", "known_error": "On oxides and halides in our tests, it missed measured formation enthalpies by 0.07 eV per atom and volumes by 1% on average. Its competing phases and elements may have used any of our builds. Put on one zero, their energies agreed within 0.13 meV per atom in nine of ten, but about one magnetic run in fifty ended in another state."}, "notes": ["A learned potential took the relaxation's first steps, and DFT finished it. No distortion of lower symmetry was looked for, except any that an order of spins or orbitals brings, so the crystal may be unstable against one.", "The values with spin–orbit coupling rest on a further run, with no atom moved and the spins started along c. All the others leave it out. In our tests on six compounds, our DFT code and VASP differed by 0.01 eV per atom on average in the coupling's effect on the formation energy.", "The hull is built from a list of measured and predicted phases of these elements, in the same method. Most of those were relaxed by a learned potential and then loosely by DFT, which in a few left the potential's cell as it was.", "In our tests the cohesive energies of 22 transition metals missed by 0.4 eV per atom on average, and a compound carries its elements' errors in proportion.", "A label such as K1 counts that element's sites, in the structure's order.", "The formation energy is relative to bcc Rb, bcc K, fcc Ir and O₂ molecules.", "Our list of phases has no other structure of this formula, so none was compared.", "Its gap is called direct or indirect in the zone of the magnetic cell, which is twice as large as the crystal's primitive cell and folds its bands.", "The magnetic orders were compared without spin–orbit coupling, which is strong on Ir, and can change which is lowest.", "r²SCAN can choose the wrong magnetic order, or give one to a crystal that really has none."], "caution": "Some of these results are doubtful; see the notes after them.", "structure": {"cell": {"a": 6.577, "b": 11.34, "c": 6.16, "beta": 111.33}, "sites": [["Rb", "4g", 0, 0.167, 0], ["K", "2c", 0, 0, 0.5], ["K", "4h", 0, 0.3394, 0.5], ["Ir", "2b", 0, 0.5, 0], ["O", "4i", 0.3254, 0, 0.1875], ["O", "8j", 0.1849, 0.3797, 0.1986]], "relaxed_in": "r²SCAN", "before_relaxation": {"source": "a calculated one from the Alexandria database", "space_group": "C2/m", "cell": {"a": 6.666, "b": 11.533, "c": 6.306, "beta": 111.65}, "sites": [["Rb", "4g", 0, 0.1684, 0], ["K", "2c", 0, 0, 0.5], ["K", "4h", 0, 0.3447, 0.5], ["Ir", "2b", 0, 0.5, 0], ["O", "4i", 0.3219, 0, 0.1848], ["O", "8j", 0.1844, 0.3804, 0.1984]]}}, "values": {"formation_energy_eV_per_atom": -1.312, "energy_above_hull_meV_per_atom": 13, "cohesive_energy_eV_per_atom": 3.66, "band_gap_eV": 0.2, "gap_is_direct": false, "least_direct_gap_eV": 0.22, "density_g_per_cm3": 4.47, "volume_Å3_per_atom": 17.83, "magnetic_order": "antiferromagnetic", "kind_of_order_is_decided_in_this_method": true, "net_moment_μB_per_formula_unit": 0.0, "formation_energy_with_spin_orbit_eV_per_atom": -1.324, "band_gap_with_spin_orbit_eV": 0.26, "dimensions_of_bonding": 3, "is_polar": false, "nearest_neighbours_Å": {"Ir–O": 1.9, "K–O": 2.59, "Rb–O": 2.78}, "neighbours": {"Rb": "6 O (4 at 2.78 and 2 at 2.81 Å)", "K1": "6 O (4 at 2.61 and 2 at 3.36 Å) [2 more O at 3.99 Å]", "K2": "6 O (2 at 2.59, 2 at 2.60 and 2 at 3.33 Å)", "Ir": "6 O (2 at 1.90 and 4 at 1.94 Å) [IrO₆ octahedron]", "O1": "1 Ir at 1.90 Å, 3 K (2 at 2.59 and 1 at 3.36 Å) and 2 Rb at 2.78 Å", "O2": "1 Ir at 1.94 Å, 3 K (1 at 2.60, 1 at 2.61 and 1 at 3.33 Å) and 2 Rb at 2.78 and 2.81 Å"}, "shortest_distances_of_other_pairs_Å": {"K–Ir": 3.58, "Rb–K": 3.6, "K–K": 3.64, "Rb–Ir": 3.78, "Rb–Rb": 3.79}, "lowest_mixture_of_other_formulas": [{"formula": "Rb3K2IrO6", "space_group": "C2/m", "share_of_atoms": 0.667, "formation_energy_eV_per_atom": -1.313, "structure_is_from": "Alexandria"}, {"formula": "K5IrO6", "space_group": "C2/m", "share_of_atoms": 0.333, "formation_energy_eV_per_atom": -1.35, "structure_is_from": "Alexandria"}], "energy_above_that_mixture_meV_per_atom": 13}, "notes_on_the_results": {"notes": ["In its magnetic order, a distortion strains the crystal by up to 0.3% and shifts atoms by up to 0.05 Å, which is averaged out in the structure that is given. Before that averaging, Ir has 6 O (2 at 1.90, 2 at 1.92 and 2 at 1.96 Å).", "Spin–orbit coupling changes the gap by at most a third, and on average narrows the direct gaps by under a third of the least one, so the bands are taken not to be inverted by it.", "Without a U, the gap in r²SCAN of a compound with moments on an open d shell can be several times too narrow.", "The two runs' gaps are 0.26 eV with the coupling and 0.21 eV without it. The gap with the coupling is given as it stands, so its difference from the ground state's own gap includes the change of PAW data. The spins' common axis was held where it started, and another may be lower in energy.", "With spin–orbit coupling, Ir's spin density can point many ways within each atom, and r²SCAN has no unique form for that. The run with it takes the locally collinear form, which follows the spin's direction at each point. The gap and Ir's spin can depend strongly on that choice, and on the code. The projected form, which is our DFT code's default and takes only the spin along one axis, tends to give narrower gaps, and the multicollinear form wider ones. None is known to be the most accurate. We haven't tested this form's energies or densities of states against another code."]}, "run_times": {"relaxation_and_ground_state": ["The learned potential PET-MAD, first guess at the structure, which DFT may not use (12 atoms): 20 s on 4 vCPUs (AMD EPYC).", "Our DFT code, r²SCAN single point, 2 runs (12 atoms): 15 s (150 k-points, light settings) and 24 s (40 k-points, spin-polarised) on 4 vCPUs (Intel Xeon).", "Our DFT code, r²SCAN single point, 16 runs (spin-polarised): from 9 s (12 atoms, 150 k-points, light settings) to 78 s (24 atoms, 224 k-points) on 16 vCPUs (Intel Xeon), summing to 7.6 min.", "Our DFT code, r²SCAN relaxation, 3 runs (spin-polarised): from 49 s (12 atoms, 192 k-points, 6 steps) to 2.3 min (24 atoms, 108 k-points, 4 steps) on 16 vCPUs (Intel Xeon), summing to 4.3 min.", "Our DFT code, r²SCAN single point with band energies, 2 runs (24 atoms, 108 k-points, spin-polarised): 65 s (bands at 61 k-points) and 2.6 min (bands at 178 k-points) on 16 vCPUs (Intel Xeon).", "Our DFT code, r²SCAN single point with band energies (24 atoms, 32 k-points, bands at 15 k-points, spin-polarised): 19 s on 16 vCPUs (Intel Xeon).", "Our DFT code, r²SCAN+SOC single point with band energies (24 atoms, 32 k-points, bands at 15 k-points, with a search for the band edges over many further k-points): 99 s on 16 vCPUs (Intel Xeon).", "Together these used 4.8 vCPU-hours."]}}